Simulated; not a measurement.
{"formula": "MnNb3Se8", "space_group": "P-6m2", "property": "relaxed structure and formation energy", "method": {"name": "r²SCAN+rVV10", "program": "dft", "known_error": "On layered crystals in our tests, it missed measured formation enthalpies by 0.08 eV per atom and volumes by 1.9% on average. Its competing phases and elements may have used any of our builds. Put on one zero, their energies agreed within 0.13 meV per atom in nine of ten, but about one magnetic run in fifty ended in another state."}, "notes": ["The hull is built from a list of measured and predicted phases of these elements, in the same method. Most of those were relaxed by a learned potential and then loosely by DFT, which in a few left the potential's cell as it was.", "In our tests the cohesive energies of 22 transition metals missed by 0.4 eV per atom on average, and a compound carries its elements' errors in proportion.", "The states at the Fermi level are averaged over about 0.1 eV.", "A label such as Nb1 counts that element's sites, in the structure's order.", "The formation energy is relative to antiferromagnetic δ-Mn (lower in r²SCAN+rVV10 than its usual form), bcc Nb and trigonal Se.", "Our list of phases has no other structure of this formula, so none was compared.", "Without a U, r²SCAN+rVV10 can turn an insulating sulfide or selenide with moments into a metal, as r²SCAN did GaV₄S₈ in our tests, though most such metals had no gap in HSE06 either.", "r²SCAN+rVV10 can give a metal moments that are too large, or that the real one lacks, and can choose the wrong order."], "caution": "Some of these results are doubtful; see the notes after them.", "structure": {"cell": {"a": 3.477, "c": 25.189}, "sites": [["Mn", "1a", 0, 0, 0], ["Nb", "1d", "1/3", "2/3", 0.5], ["Nb", "2g", 0, 0, 0.2435], ["Se", "2g", 0, 0, 0.4338], ["Se", "2h", "1/3", "2/3", 0.058], ["Se", "2i", "2/3", "1/3", 0.1776], ["Se", "2i", "2/3", "1/3", 0.3098]], "relaxed_in": "r²SCAN+rVV10", "before_relaxation": {"source": "a calculated one, made by putting other elements into a structure from the Materials Project or the Crystallography Open Database and relaxing it with the learned potential PET-OMat", "space_group": "P-6m2", "cell": {"a": 3.487, "c": 26.702}, "sites": [["Mn", "1a", 0, 0, 0], ["Nb", "1d", "1/3", "2/3", 0.5], ["Nb", "2g", 0, 0, 0.2484], ["Se", "2g", 0, 0, 0.4371], ["Se", "2h", "1/3", "2/3", 0.056], ["Se", "2i", "2/3", "1/3", 0.1855], ["Se", "2i", "2/3", "1/3", 0.3114]]}}, "values": {"formation_energy_eV_per_atom": -0.896, "energy_above_hull_meV_per_atom": 32, "cohesive_energy_eV_per_atom": 4.68, "band_gap_eV": 0.0, "states_at_fermi_level_per_eV_per_atom": 0.35, "unenhanced_sommerfeld_coefficient_mJ_per_K2_per_mol_of_atoms": 0.81, "density_g_per_cm3": 6.08, "volume_Å3_per_atom": 21.97, "magnetic_order": "ferrimagnetic", "kind_of_order_is_decided_in_this_method": true, "net_moment_μB_per_formula_unit": 2.59, "dimensions_of_bonding": 2, "is_polar": false, "nearest_neighbours_Å": {"Mn–Se": 2.48, "Nb–Se": 2.61}, "neighbours": {"Mn": "6 Se at 2.48 Å [MnSe₆ trigonal prism]", "Nb1 and Nb2": "6 Se at 2.61 Å and 6 Nb at 3.48 Å [NbSe₆ trigonal prism]", "Se1, Se3 and Se4": "3 Nb at 2.61 Å", "Se2": "3 Mn at 2.48 Å"}, "shortest_distances_of_other_pairs_Å": {"Mn–Mn": 3.48}, "lowest_mixture_of_other_formulas": [{"formula": "NbSe2", "space_group": "P6_3/mmc", "share_of_atoms": 0.75, "formation_energy_eV_per_atom": -1.009, "structure_is_from": "the Materials Project"}, {"formula": "MnSe2", "space_group": "P-3m1", "share_of_atoms": 0.25, "formation_energy_eV_per_atom": -0.685, "structure_is_by_analogy": true}], "energy_above_that_mixture_meV_per_atom": 32}, "notes_on_the_results": {"notes": ["DFT reaches this structure both by itself and after a learned potential has taken the relaxation's first steps. No distortion of lower symmetry was looked for, except any that an order of spins or orbitals brings, so the crystal may be unstable against one.", "Through its 6 Se, Mn shares edges with 6 Mn. Through its 6 Se, each Nb shares edges with 6 Nb.", "The strongest bonds, judged by their lengths, form layers, and the shortest contact between those is Se–Se at 3.62 Å.", "The MnSe₂ in the mixture lies 50 meV per atom below a measured form, which is in space group Pa-3 (COD 1010097).", "In its magnetic order, a distortion shifts atoms by up to 0.04 Å, which is averaged out in the structure that is given."]}, "run_times": {"relaxation_and_ground_state": ["r²SCAN+rVV10 single point, 3 runs (12 atoms, spin-polarised): from 11 s (49 k-points) to 24 s (162 k-points, light settings) on 4 vCPUs (Intel Xeon), summing to 48 s.", "r²SCAN+rVV10 single point, 17 runs (spin-polarised, light settings): from 12 s (12 atoms, 242 k-points) to 2.7 min (48 atoms, 72 k-points) on 16 vCPUs (AMD EPYC), summing to 17 min.", "r²SCAN+rVV10 relaxation, 10 runs (spin-polarised): from 16 s (12 atoms, 64 k-points, 5 steps) to 4.6 min (48 atoms, 96 k-points, 4 steps) on 16 vCPUs (AMD EPYC), summing to 19 min.", "r²SCAN+rVV10 single point with band energies (48 atoms, 96 k-points, bands at 69 k-points, spin-polarised): 7.4 min on 16 vCPUs (AMD EPYC).", "Together these used 11 vCPU-hours."]}}